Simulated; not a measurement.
{"material": "amorphous La₂Si₂O₇", "defect": "Re in place of Si", "method": "These results are calculated by density functional theory, in the hybrid HSE06 unless a key names another functional. The film is modelled by 6 periodic cells, with no surface, which were chosen from 8 for a low energy, a wide gap and few dangling bonds. First the learned potential PET-MAD-S 1.6 quenched them from the melt at about 70 K/ps, with springs to keep hot anions from pairing. r²SCAN then aged each by keeping whichever of over 100 local disturbances lowered it, and r²SCAN+rVV10 relaxed it to zero stress. Plain r²SCAN then relaxed its atoms once more. Each site is a random Si atom of a cell. The film only relaxes about the defect, and isn't melted or annealed with it, so an impurity that was there during growth may be bonded otherwise. Our plane-wave PAW DFT code relaxed each charge at fixed volume and spin, first in r²SCAN (500 eV) from distorted starts and from the neighbouring charges' structures, and then in HSE06 (450 eV) from the best of those, at Γ. Spin–orbit coupling and zero-point motion are left out. Charged cells have Kumagai and Oba's correction, and vertical levels that of Gake et al., both in our own code, with the film's dielectric constants from perturbation theory in r²SCAN, at Γ in one to three of its cells.", "known_error": "In our tests, mostly on vacancies, H and main-group guests in oxides and nitrides, a site's thermodynamic level in HSE06 moved by 0.05 eV in VASP at the same structures (root mean square), by 0.2 in a cell four times as large, and by 0.2 with 60% more starts, which moved a mean of six sites by 0.1. Most hardly moved, and a few by 1 eV or more. Those starts moved HSE06's vertical levels by 0.4 eV, and formation energies in both HSE06 and r²SCAN by 0.2, apart from two sites in Si₃N₄. Where we compared them, HSE06's gaps of such cells lay from about 1.5 eV under measured ones (SiO₂ and AlN) to about 1 over (Nb₂O₅), so whether a level near an edge is in a real film's gap isn't settled.", "check_against_measurements": "In HSE06, eleven vertical levels in amorphous oxides were 0.9 eV from measured absorption, photoemission and detrapping energies (root mean square), which misses our bar of 0.6, though an absorption also has the attraction that these leave out. The error in a change was 1.2 eV, against 2.1 for predicting none. HSE06's thermodynamic levels in two silicate glasses failed against redox potentials in melts: under 80% of pairs were in order, and changes were worse than predicting none. A melt compensates each charge and these cells don't, and the errors follow the defect's charge, by about 1 eV for each unit.", "definitions": "A level is the Fermi level at which two relaxed charges are equal in energy, whatever barrier lies between them. A vertical level keeps the atoms of its first charge, and has no attraction between electron and hole. Each method's edges are its own highest filled and lowest empty levels of the same cell with nothing added. They can be tail states, and they and the film's own traps can lie on the miscoordinated atoms that a fast quench leaves. U is the level at which a charge gains an electron less that at which it loses one. It is given only at sites where every carrier is on or beside the defect, and the spin on the Re changes in both steps with no bond between anions made or broken, so its mean needn't be the difference of the mean levels. A carrier counts as spread if under about half of it lies in a sphere of 15 atoms' volume. So small a cell can't hold a shallow, hydrogen-like state. A state with no unpaired electron is spin-restricted. Each method has its own state of each charge, which is the lowest that it found, except that one with a spread carrier has to be 0.7 eV lower to count, and one with a carrier trapped elsewhere 0.5 eV. Charges that weren't tried can be lower, as the film itself can trap further carriers. A bond is any contact within 0.45 Å of the covalent radii's sum that no third atom bridges at over 80°. Formation energies have the Fermi level at the method's own valence edge, and exchange atoms with hcp Re and Si. They leave out what the glass itself gained, where undoing the defect shows a gain. If the Re held all the change, its formal valence would be the charge plus 4. An atom's spin or share is that in its Voronoi cell.", "charges_tried": ["+3", "+2", "+1", "0", "−1"], "site": "4 of 6", "place_angstrom": [1.67, 3.8, 7.73], "bonds_of_the_Si_that_was_there_in_r2scan": "O at 1.60, O at 1.63, O at 1.63, O at 1.70 Å", "the_host_cells_atoms_by_number_of_bonds_in_r2scan": {"La": {"7": 9, "8": 11}, "O": {"2": 6, "3": 37, "4": 27}, "Si": {"4": 20}}, "structure_before_relaxing_made_from_the_r2scan_host": {"lattice_angstrom": [[11.594, 0.433, 0.045], [0.423, 11.785, 0.27], [0.039, 0.266, 11.547]], "positions_angstrom": {"La1": [11.69, 1.93, 10.13], "La2": [5.4, 6.69, 3.81], "La3": [5.54, 3.78, 9.03], "La4": [1.68, 7.11, 2.46], "La5": [2.42, 5.55, 10.55], "La6": [10.77, 10.12, 4.49], "La7": [8.14, 5.8, 6.64], "La8": [7.86, 1.91, 0.59], "La9": [6.94, 9.87, 1.71], "La10": [2.31, 8.51, 5.87], "La11": [8.22, 9.17, 9.61], "La12": [11.23, 7.42, 8.13], "La13": [4.3, 11.31, -0.35], "La14": [8.88, 5.69, 10.52], "La15": [5.72, 9.76, 6.34], "La16": [11.24, 1.86, 6.17], "La17": [9.52, 6.13, 2.95], "La18": [7.69, 0.69, 6.08], "La19": [2.5, 3.75, 3.77], "La20": [3.79, 1.37, 6.9], "O21": [11.83, 5.57, 4.06], "O22": [1.17, 5.06, 8.59], "O23": [5.04, 6.18, 0.65], "O24": [7.42, 1.89, 9.53], "O25": [5.51, 12.78, 9.32], "O26": [6.96, 2.61, 4.5], "O27": [6.04, 2.8, 6.89], "O28": [5.96, 5.86, 8.06], "O29": [0.39, 9.15, 11.38], "O30": [3.55, 8.46, 3.29], "O31": [6.94, 7.68, 5.48], "O32": [5.33, 1.5, 0.43], "O33": [8.02, 8.3, 3.1], "O34": [1.81, 0.94, 11.66], "O35": [9.4, 1.95, 4.73], "O36": [0.67, 3.67, 10.91], "O37": [2.05, 1.39, 5.09], "O38": [5.17, 3.83, 1.8], "O39": [0.91, 8.43, 4.11], "O40": [6.08, 4.99, 5.26], "O41": [8.93, 7.01, 8.53], "O42": [1.37, 4.0, 6.07], "O43": [10.89, 7.77, 1.8], "O44": [10.59, 5.49, 6.58], "O45": [0.71, 11.15, 8.43], "O46": [10.34, 11.55, 6.72], "O47": [8.82, 4.54, 4.57], "O48": [3.11, 2.29, 1.72], "O49": [8.54, 3.02, 2.39], "O50": [0.53, 2.5, 1.81], "O51": [6.31, 8.57, 8.31], "O52": [4.29, 7.69, 7.0], "O53": [1.46, 4.9, 1.29], "O54": [5.73, 9.53, 3.85], "O55": [9.49, 2.04, 7.83], "O56": [4.49, 10.74, 1.95], "O57": [4.0, 3.8, 10.99], "O58": [3.32, 5.77, 3.69], "O59": [3.26, 3.56, 8.01], "O60": [9.45, 9.68, 0.51], "O61": [6.91, 4.52, 11.41], "O62": [11.02, 10.83, 2.35], "O63": [8.01, 4.22, 8.55], "O64": [0.96, 11.17, 5.2], "O65": [8.16, 10.04, 5.28], "O66": [7.0, 11.34, 10.95], "O67": [2.44, 0.51, 9.03], "O68": [9.53, 3.19, 10.31], "O69": [7.12, 7.39, 10.9], "O70": [3.52, 10.73, 4.56], "O71": [10.12, 7.74, 10.82], "O72": [5.87, 11.94, 6.24], "O73": [5.31, 8.88, 0.04], "O74": [7.66, 11.35, 8.43], "O75": [1.63, 0.33, 2.7], "O76": [1.45, 7.59, 9.46], "O77": [4.32, 2.97, 4.97], "O78": [2.56, 7.76, 11.76], "O79": [3.18, 10.48, 7.41], "O80": [0.26, 9.03, 6.87], "O81": [9.88, 0.77, 11.46], "O82": [1.09, 6.57, 6.18], "O83": [2.54, 9.91, 10.04], "O84": [10.27, 9.83, 8.85], "O85": [8.49, 11.58, 1.96], "O86": [7.05, 5.7, 2.22], "O87": [4.61, 7.21, 9.77], "O88": [10.37, 4.9, 1.03], "O89": [0.79, 2.45, 7.99], "O90": [9.53, 7.72, 5.08], "Si91": [0.27, 3.86, 0.87], "Si92": [10.62, 8.49, 0.39], "Si93": [7.01, 12.23, 9.6], "Si94": [9.93, 11.14, 1.26], "Si95": [8.14, 8.49, 4.73], "Si96": [11.13, 10.62, 7.77], "Si97": [1.75, 8.6, 10.66], "Si98": [2.35, 10.9, 8.71], "Si99": [4.25, 9.9, 3.3], "Si100": [8.48, 3.08, 3.99], "Si101": [5.8, 3.42, 5.39], "Si102": [5.27, 7.3, 8.23], "Si103": [6.13, 5.0, 1.11], "Si104": [5.52, 7.63, 11.11], "Si105": [1.83, 0.02, 4.26], "Si106": [8.7, 2.83, 8.96], "Si107": [11.91, 5.7, 5.68], "Si108": [1.73, 1.4, 1.53], "Si109": [4.41, 2.76, 0.8], "Re110": [1.67, 3.8, 7.73]}}, "gap_in_hse06_ev": 5.71, "gap_in_r2scan_ev": 4.49, "levels": [{"charges": "+3/+2", "above_valence_edge_in_hse06_ev": 2.14, "below_conduction_edge_in_hse06_ev": 3.57, "above_valence_edge_in_r2scan_ev": 1.53}, {"charges": "+2/+1", "above_valence_edge_in_hse06_ev": 2.85, "below_conduction_edge_in_hse06_ev": 2.86, "above_valence_edge_in_r2scan_ev": 2.15}, {"charges": "+1/0", "above_valence_edge_in_hse06_ev": 3.68, "below_conduction_edge_in_hse06_ev": 2.03, "above_valence_edge_in_r2scan_ev": 2.86}, {"charges": "0/−1", "above_valence_edge_in_hse06_ev": 4.28, "below_conduction_edge_in_hse06_ev": 1.43, "above_valence_edge_in_r2scan_ev": 3.5}], "vertical_levels": [{"from_charge": "+3", "to_charge": "+2", "above_valence_edge_in_hse06_ev": 3.43, "below_conduction_edge_in_hse06_ev": 2.29}, {"from_charge": "+2", "to_charge": "+3", "above_valence_edge_in_hse06_ev": 0.77, "below_conduction_edge_in_hse06_ev": 4.94}, {"from_charge": "+2", "to_charge": "+1", "above_valence_edge_in_hse06_ev": 4.12, "below_conduction_edge_in_hse06_ev": 1.6}, {"from_charge": "+1", "to_charge": "+2", "above_valence_edge_in_hse06_ev": 1.52, "below_conduction_edge_in_hse06_ev": 4.2}, {"from_charge": "+1", "to_charge": "0", "above_valence_edge_in_hse06_ev": 5.49, "below_conduction_edge_in_hse06_ev": 0.22}, {"from_charge": "0", "to_charge": "+1", "above_valence_edge_in_hse06_ev": 2.15, "below_conduction_edge_in_hse06_ev": 3.57}, {"from_charge": "0", "to_charge": "−1", "above_valence_edge_in_hse06_ev": 5.58, "below_conduction_edge_in_hse06_ev": 0.13}, {"from_charge": "−1", "to_charge": "0", "above_valence_edge_in_hse06_ev": 3.06, "below_conduction_edge_in_hse06_ev": 2.66}], "u_by_charge_in_hse06_ev": {"+2": 0.71, "+1": 0.83, "0": 0.6}, "states_in_hse06": [{"charge": "+3", "unpaired_electrons": 0, "lowest_of_the_charges_tried_at_fermi_levels": "below 2.14 eV", "formation_energy_in_r2scan_ev": -0.29, "correction_included_in_hse06_ev": 1.41, "bonds_of_the_added_Re": "O at 1.73, O at 1.77, O at 1.78, O at 1.82, O at 1.99, O at 2.46 Å", "unpaired_electrons_tried_in_either_method": [0], "starts": {"HSE06": 1, "r²SCAN": 10}, "largest_force_ev_per_angstrom": 0.015, "relaxed_positions_of_atoms_that_moved_over_0.15_angstrom": {"La1": [11.71, 1.98, 10.29], "La2": [5.5, 6.55, 3.69], "La5": [2.61, 5.73, 10.67], "La6": [10.73, 9.91, 4.63], "La10": [2.43, 8.7, 5.97], "La11": [8.12, 9.26, 9.72], "La12": [11.16, 7.59, 8.45], "La15": [5.88, 9.65, 6.21], "La17": [9.47, 5.93, 2.83], "La19": [2.49, 3.91, 3.77], "La20": [3.89, 1.22, 6.83], "O21": [11.86, 5.72, 3.84], "O22": [1.28, 5.36, 8.54], "O29": [0.4, 9.13, 11.56], "O30": [2.82, 8.88, 3.39], "O33": [7.82, 8.11, 2.97], "O36": [0.75, 3.76, 10.79], "O37": [1.95, 1.08, 5.45], "O39": [0.67, 7.57, 4.82], "O42": [0.94, 3.37, 5.67], "O44": [11.09, 5.98, 6.55], "O46": [10.35, 11.41, 6.62], "O47": [8.89, 4.52, 4.71], "O49": [8.6, 3.14, 2.47], "O53": [1.45, 5.04, 1.16], "O54": [5.39, 9.08, 3.79], "O58": [3.34, 5.9, 3.41], "O59": [2.98, 3.57, 7.6], "O62": [10.9, 10.68, 2.56], "O64": [1.12, 10.72, 5.05], "O65": [8.16, 9.9, 5.02], "O67": [2.27, 0.69, 8.99], "O70": [3.72, 10.87, 4.61], "O72": [5.99, 11.84, 6.21], "O73": [5.46, 8.85, 0.08], "O75": [1.63, 0.59, 2.9], "O76": [1.5, 7.67, 9.61], "O78": [2.67, 7.91, 11.84], "O80": [0.35, 8.97, 7.05], "O81": [9.99, 0.81, 11.69], "O82": [1.89, 5.59, 5.96], "O83": [2.43, 10.1, 10.15], "O86": [7.09, 5.63, 2.06], "O88": [10.39, 4.93, 0.87], "O89": [0.33, 2.95, 8.02], "O90": [9.53, 7.61, 4.85], "Si91": [0.31, 3.95, 0.74], "Si95": [8.12, 8.34, 4.54], "Si97": [1.77, 8.72, 10.79], "Si98": [2.26, 11.02, 8.77], "Si99": [4.06, 9.89, 3.3], "Si107": [12.01, 6.43, 5.28], "Re110": [1.39, 4.16, 7.25]}}, {"charge": "+2", "unpaired_electrons": 1, "carriers": "on or beside the defect", "lowest_of_the_charges_tried_at_fermi_levels": "above 2.14 eV and below 2.85 eV", "formation_energy_in_r2scan_ev": 1.24, "correction_included_in_hse06_ev": 0.75, "bonds_of_the_added_Re": "O at 1.76, O at 1.78, O at 1.81, O at 1.86, O at 2.14 Å", "atoms_with_most_spin": [{"atom": "Re110", "spin": 0.67}, {"atom": "O22", "spin": 0.14, "from_the_added_atom_angstrom": 1.8, "bonds": "Re at 1.78, La at 2.44 Å"}], "unpaired_electrons_tried_in_either_method": [1], "starts": {"HSE06": 1, "r²SCAN": 14}, "largest_force_ev_per_angstrom": 0.026, "relaxed_positions_of_atoms_that_moved_over_0.15_angstrom": {"La3": [5.75, 3.74, 9.13], "La4": [1.48, 7.21, 2.36], "La5": [2.71, 5.52, 10.75], "La8": [8.15, 2.03, 0.72], "La9": [6.75, 10.26, 1.61], "La10": [2.43, 8.29, 5.9], "La12": [11.09, 7.57, 8.28], "La15": [5.59, 9.67, 6.39], "La17": [9.5, 5.93, 2.85], "La18": [7.58, 0.54, 5.92], "La19": [2.3, 3.94, 3.8], "O21": [11.76, 5.75, 3.92], "O22": [-0.18, 4.73, 8.39], "O25": [5.54, 12.92, 9.36], "O26": [6.86, 2.69, 4.62], "O27": [5.76, 2.88, 6.95], "O29": [0.44, 9.0, 11.38], "O30": [2.34, 9.14, 3.32], "O32": [5.33, 1.27, 0.64], "O33": [7.0, 8.51, 2.99], "O34": [1.95, 1.02, 11.61], "O35": [9.28, 1.98, 4.92], "O36": [0.87, 3.79, 10.8], "O38": [5.32, 3.75, 1.8], "O39": [0.51, 7.67, 4.62], "O42": [0.81, 3.66, 5.83], "O43": [10.78, 7.66, 1.68], "O44": [10.32, 6.63, 6.12], "O47": [8.8, 4.6, 4.75], "O49": [8.61, 3.15, 2.59], "O50": [0.54, 2.53, 1.65], "O52": [4.23, 7.55, 7.15], "O54": [4.59, 8.79, 4.4], "O55": [9.88, 1.98, 8.16], "O56": [4.5, 10.47, 2.17], "O57": [4.19, 3.65, 11.02], "O58": [3.15, 6.03, 3.68], "O59": [2.84, 4.47, 8.21], "O62": [11.04, 10.64, 2.39], "O63": [8.15, 4.11, 8.48], "O65": [7.9, 10.2, 4.97], "O67": [2.55, 0.33, 8.93], "O70": [3.55, 11.02, 4.63], "O71": [10.05, 7.81, 10.7], "O76": [1.49, 7.29, 9.56], "O77": [4.17, 3.15, 4.99], "O79": [3.13, 10.25, 7.34], "O81": [10.1, 0.81, 11.57], "O82": [1.26, 6.07, 6.45], "O83": [2.49, 9.76, 9.95], "O85": [8.62, 11.67, 1.94], "O88": [10.42, 4.89, 0.88], "O89": [1.07, 2.42, 7.98], "O90": [9.33, 8.15, 4.06], "Si91": [0.34, 3.91, 0.75], "Si95": [7.86, 8.67, 4.37], "Si97": [1.79, 8.45, 10.65], "Si98": [2.34, 10.75, 8.63], "Si99": [3.76, 9.86, 3.45], "Si100": [8.42, 3.15, 4.18], "Si101": [5.67, 3.52, 5.44], "Si106": [8.86, 2.78, 9.05], "Si107": [11.68, 6.64, 5.29], "Si109": [4.52, 2.63, 0.89], "Re110": [1.26, 4.2, 7.49]}}, {"charge": "+1", "unpaired_electrons": 2, "carriers": "on or beside the defect", "lowest_of_the_charges_tried_at_fermi_levels": "above 2.85 eV and below 3.68 eV", "formation_energy_in_r2scan_ev": 3.38, "correction_included_in_hse06_ev": 0.25, "bonds_of_the_added_Re": "O at 1.80, O at 1.84, O at 1.87, O at 1.96, O at 2.17 Å", "atoms_with_most_spin": [{"atom": "Re110", "spin": 1.38}, {"atom": "O22", "spin": 0.15, "from_the_added_atom_angstrom": 1.8, "bonds": "Re at 1.80, La at 2.41 Å"}, {"atom": "O59", "spin": 0.14, "from_the_added_atom_angstrom": 1.9, "bonds": "Re at 1.87, La at 2.66, La at 2.88, La at 3.11 Å"}, {"atom": "O89", "spin": 0.12, "from_the_added_atom_angstrom": 2.0, "bonds": "Re at 1.96, La at 2.34, La at 2.47, La at 2.87 Å"}], "unpaired_electrons_tried_in_either_method": [0, 2], "starts": {"HSE06": 1, "r²SCAN": 19}, "largest_force_ev_per_angstrom": 0.035, "relaxed_positions_of_atoms_that_moved_over_0.15_angstrom": {"La3": [5.68, 3.78, 9.13], "La4": [1.48, 7.16, 2.33], "La5": [2.63, 5.41, 10.64], "La8": [8.12, 2.01, 0.7], "La9": [6.75, 10.24, 1.61], "La10": [2.42, 8.22, 5.87], "La12": [11.09, 7.53, 8.25], "La15": [5.5, 9.72, 6.39], "La17": [9.49, 5.95, 2.88], "La18": [7.53, 0.55, 5.96], "La19": [2.29, 3.91, 3.83], "La20": [3.68, 1.51, 6.95], "O21": [11.76, 5.72, 3.89], "O22": [-0.08, 4.75, 8.52], "O25": [5.52, 12.93, 9.41], "O26": [6.84, 2.67, 4.61], "O27": [5.8, 2.89, 6.97], "O29": [0.45, 8.95, 11.4], "O30": [2.32, 9.12, 3.28], "O32": [5.39, 1.31, 0.68], "O33": [7.01, 8.49, 2.99], "O34": [1.95, 1.01, 11.62], "O35": [9.25, 1.97, 4.95], "O36": [0.85, 3.71, 10.87], "O38": [5.33, 3.78, 1.83], "O39": [0.49, 7.63, 4.59], "O42": [0.82, 3.63, 5.79], "O43": [10.75, 7.66, 1.71], "O44": [10.34, 6.55, 6.1], "O46": [10.26, 11.44, 6.64], "O47": [8.78, 4.58, 4.73], "O49": [8.6, 3.09, 2.59], "O52": [4.23, 7.52, 7.14], "O54": [4.58, 8.75, 4.37], "O55": [9.85, 1.98, 8.15], "O56": [4.5, 10.45, 2.17], "O57": [4.19, 3.65, 11.07], "O58": [3.15, 6.03, 3.7], "O59": [2.97, 4.23, 8.29], "O62": [11.04, 10.64, 2.37], "O63": [8.13, 4.13, 8.49], "O65": [7.76, 10.22, 4.99], "O67": [2.58, 0.24, 8.93], "O70": [3.55, 10.95, 4.64], "O72": [5.67, 11.94, 6.41], "O76": [1.47, 7.28, 9.53], "O77": [4.16, 3.17, 5.03], "O78": [2.66, 7.64, 11.76], "O79": [3.08, 10.14, 7.34], "O81": [10.07, 0.8, 11.55], "O82": [1.29, 6.07, 6.42], "O83": [2.48, 9.72, 9.97], "O89": [1.11, 2.29, 7.96], "O90": [9.31, 8.2, 4.14], "Si95": [7.82, 8.69, 4.4], "Si97": [1.79, 8.39, 10.65], "Si98": [2.33, 10.68, 8.63], "Si99": [3.75, 9.83, 3.44], "Si100": [8.4, 3.12, 4.18], "Si101": [5.67, 3.51, 5.46], "Si106": [8.83, 2.79, 9.06], "Si107": [11.7, 6.59, 5.27], "Si109": [4.54, 2.64, 0.92], "Re110": [1.28, 4.18, 7.48]}}, {"charge": "0", "unpaired_electrons": 3, "carriers": "on or beside the defect", "lowest_of_the_charges_tried_at_fermi_levels": "above 3.68 eV and below 4.28 eV", "formation_energy_in_r2scan_ev": 6.24, "bonds_of_the_added_Re": "O at 1.89, O at 1.93, O at 1.97, O at 2.00, O at 2.15 Å", "atoms_with_most_spin": [{"atom": "Re110", "spin": 2.11}, {"atom": "O59", "spin": 0.2, "from_the_added_atom_angstrom": 2.0, "bonds": "Re at 2.00, La at 2.45, La at 2.57, La at 2.98 Å"}, {"atom": "O22", "spin": 0.19, "from_the_added_atom_angstrom": 1.9, "bonds": "Re at 1.93, La at 2.31, La at 2.33 Å"}, {"atom": "O89", "spin": 0.16, "from_the_added_atom_angstrom": 2.0, "bonds": "Re at 1.97, La at 2.34, La at 2.35 Å"}], "other_minima": [{"uncorrected_energy_over_this_in_hse06_ev": 0.25, "unpaired_electrons": 3}], "unpaired_electrons_tried_in_either_method": [1, 3], "starts": {"HSE06": 2, "r²SCAN": 21}, "largest_force_ev_per_angstrom": 0.01, "relaxed_positions_of_atoms_that_moved_over_0.15_angstrom": {"La2": [5.48, 6.57, 3.67], "La3": [5.52, 3.95, 9.04], "La4": [1.58, 7.11, 2.31], "La5": [2.38, 5.39, 10.39], "La9": [6.77, 9.99, 1.71], "La12": [11.18, 7.49, 8.32], "La19": [2.36, 3.92, 3.85], "O21": [11.84, 5.77, 3.83], "O22": [0.7, 5.12, 8.8], "O27": [5.92, 2.88, 6.95], "O28": [6.05, 5.97, 7.99], "O29": [0.48, 9.01, 11.41], "O30": [2.7, 8.92, 3.28], "O33": [7.64, 8.22, 2.88], "O36": [0.75, 3.55, 10.98], "O37": [2.05, 1.13, 5.38], "O39": [0.57, 7.66, 4.63], "O42": [0.85, 3.48, 5.65], "O44": [10.62, 6.32, 6.27], "O46": [10.34, 11.43, 6.64], "O54": [5.27, 9.03, 3.77], "O55": [9.35, 2.01, 7.74], "O58": [3.3, 5.94, 3.54], "O59": [3.18, 4.08, 8.32], "O62": [10.96, 10.68, 2.43], "O64": [1.13, 10.76, 5.11], "O65": [7.95, 10.11, 4.93], "O70": [3.73, 10.82, 4.61], "O75": [1.68, 0.44, 2.87], "O76": [1.59, 7.59, 9.4], "O81": [9.98, 0.79, 11.58], "O82": [1.6, 5.96, 6.21], "O86": [7.18, 5.61, 2.13], "O90": [9.48, 7.95, 4.58], "Si95": [8.0, 8.54, 4.44], "Si99": [3.98, 9.86, 3.26], "Si105": [1.92, -0.09, 4.38], "Si107": [11.86, 6.56, 5.26], "Re110": [1.45, 4.13, 7.32]}}, {"charge": "−1", "unpaired_electrons": 2, "carriers": "on or beside the defect", "lowest_of_the_charges_tried_at_fermi_levels": "above 4.28 eV", "formation_energy_in_r2scan_ev": 9.74, "correction_included_in_hse06_ev": -0.02, "bonds_of_the_added_Re": "O at 1.86, O at 1.93, O at 1.97, O at 2.16, O at 2.24 Å", "atoms_with_most_spin": [{"atom": "Re110", "spin": 1.53}, {"atom": "O89", "spin": 0.17, "from_the_added_atom_angstrom": 1.9, "bonds": "Re at 1.93, La at 2.38, La at 2.42, La at 2.75 Å"}], "other_minima": [{"uncorrected_energy_over_this_in_hse06_ev": 0.05, "unpaired_electrons": 4}, {"uncorrected_energy_over_this_in_hse06_ev": 0.11, "unpaired_electrons": 0}], "unpaired_electrons_tried_in_either_method": [0, 2, 4], "starts": {"HSE06": 4, "r²SCAN": 25}, "largest_force_ev_per_angstrom": 0.026, "relaxed_positions_of_atoms_that_moved_over_0.15_angstrom": {"La4": [1.56, 7.04, 2.27], "La5": [2.45, 5.32, 10.29], "La6": [10.91, 10.01, 4.48], "La8": [8.02, 1.98, 0.67], "La9": [6.72, 10.16, 1.6], "La10": [2.47, 8.04, 5.84], "La15": [5.42, 9.78, 6.38], "La17": [9.49, 5.94, 2.86], "La18": [7.48, 0.53, 5.97], "La19": [2.27, 3.85, 4.12], "La20": [3.63, 1.72, 7.04], "O21": [11.74, 5.67, 3.79], "O22": [0.82, 5.14, 8.74], "O23": [5.17, 6.22, 0.77], "O25": [5.51, 12.92, 9.45], "O28": [6.16, 5.88, 8.18], "O29": [0.47, 8.96, 11.46], "O30": [2.29, 9.08, 3.27], "O32": [5.38, 1.37, 0.71], "O33": [7.04, 8.44, 3.0], "O34": [1.95, 1.04, 11.67], "O35": [9.25, 1.89, 4.91], "O36": [0.67, 3.52, 10.86], "O38": [5.32, 3.83, 1.87], "O39": [0.51, 7.55, 4.54], "O42": [0.45, 3.47, 5.71], "O43": [10.76, 7.68, 1.75], "O44": [10.41, 6.48, 6.11], "O45": [0.75, 11.0, 8.34], "O46": [10.26, 11.32, 6.62], "O48": [3.15, 2.39, 1.88], "O49": [8.63, 3.02, 2.54], "O52": [4.28, 7.44, 7.12], "O53": [1.4, 4.97, 1.04], "O54": [4.56, 8.71, 4.35], "O55": [9.81, 1.91, 8.18], "O56": [4.47, 10.41, 2.15], "O57": [4.13, 3.7, 11.13], "O58": [3.17, 6.04, 3.74], "O59": [3.29, 3.94, 8.41], "O63": [8.21, 4.14, 8.45], "O65": [7.63, 10.21, 5.0], "O67": [2.61, 0.24, 8.85], "O70": [3.57, 10.93, 4.62], "O72": [5.66, 11.96, 6.45], "O77": [4.28, 3.12, 4.99], "O78": [2.71, 7.71, 11.77], "O79": [3.08, 9.97, 7.4], "O80": [0.34, 8.88, 6.82], "O82": [1.41, 5.84, 6.17], "O86": [7.21, 5.62, 2.18], "O89": [1.06, 2.19, 7.92], "O90": [9.31, 8.23, 4.22], "Si95": [7.79, 8.68, 4.44], "Si96": [11.15, 10.48, 7.67], "Si97": [1.85, 8.49, 10.69], "Si98": [2.36, 10.65, 8.63], "Si99": [3.72, 9.78, 3.43], "Si107": [11.71, 6.5, 5.19], "Si109": [4.5, 2.7, 0.97], "Re110": [1.37, 3.97, 7.26]}}]}